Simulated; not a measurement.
{"formula": "Hf2(CN2)N2", "space_group": "P-3m1", "property": "thermal expansion", "method": {"name": "the quasi-harmonic approximation to first order (Grüneisen's relation), by finite displacements in r²SCAN", "program": "The DFT code for the forces and stresses, with our own scripts for the phonons and their sums", "known_error": "In our test of r²SCAN on 31 insulators without moments, mostly simple and all bonded in three dimensions, the mean coefficient near 300 K was typically 9% from the measured one, and nine in ten were within 20%, while the seven whose axes were compared, all uniaxial, were typically 1 × 10⁻⁶/K off along an axis and 4 at worst, which a crystal that expands more may exceed."}, "notes": ["The phonons are frozen waves at 8 special wavevectors, in supercells of up to 42 atoms, with the crystal pulled and pushed by up to 0.8%.", "The modes and the stiffness are kept as at 0 K, so above 300 K a real crystal's coefficient usually rises further than these do.", "The full quasi-harmonic approximation, which lets the crystal soften as it swells and here, as a simplification, takes each frequency as a straight line in the strain, tends to overshoot in insulators.", "The listed modes are at the volume of 0 K, and their Grüneisen parameters are for pressure from all sides. A single mode's is less sure than a group's, above all at a low frequency.", "Left out are defects, melting and other changes of phase, and any anharmonicity beyond the modes' shift with strain.", "A mean coefficient is over the directions, and at one temperature unless a range is named. The bulk moduli are Reuss's bound. Those at 0 and 300 K are the static lattice's at those temperatures' volumes, so they have only the softening that comes from swelling. The modes are grouped by frequency, and their Grüneisen parameters are weighted by heat capacity. Those, the thermal pressures and any compliances are at the volume of 0 K with zero-point motion, and the mean coefficient is the thermal pressure over three times the modulus there.", "Wavevectors q are in the reciprocal axes of the conventional cell.", "The values leave out spin–orbit coupling.", "The remaining notes are on the crystal's structure and ground state.", "The gap in r²SCAN is typically 20 to 30% too narrow, by our tests."], "structure": {"cell": {"a": 3.515, "c": 8.04}, "sites": [["Hf", "2d", "1/3", "2/3", 0.3358], ["C", "1a", 0, 0, 0], ["N", "2c", 0, 0, 0.1524], ["N", "2d", "1/3", "2/3", 0.6057]], "relaxed_in": "r²SCAN", "starting_structure": "a calculated one, made by putting other elements into a structure from the Materials Project or the Crystallography Open Database and relaxing it with the learned potential PET-OMat"}, "values": {"mean_linear_expansion_at_300_K_1e-6_per_K": 7.1, "expansion_by_axis_at_300_K_1e-6_per_K": {"a": 6.7, "b": 6.7, "c": 8.0}, "thermal_pressure_by_axis_at_300_K_MPa_per_K": {"a": 3.6, "b": 3.6, "c": 4.3}, "compliances_at_0_K_per_TPa": {"S11 + S12": 3.15, "S13": -1.06, "S33": 3.64}, "mean_linear_expansion_by_temperature_1e-6_per_K": {"100 K": 4.1, "200 K": 6.2, "300 K": 7.1, "400 K": 7.7, "500 K": 8.0, "700 K": 8.3, "1000 K": 8.5, "1300 K": 8.6}, "mean_linear_expansion_from_300_to_1000_K_1e-6_per_K": 8.1, "fully_quasi_harmonic_expansion_at_300_K_1e-6_per_K": 7.4, "mean_gruneisen_parameter_at_300_K": 1.63, "mean_frequency_by_third_of_the_modes_cm-1": {"lowest": 138, "middle": 361, "highest": 976}, "gruneisen_parameter_by_third_of_the_modes": {"lowest": 2.2, "middle": 1.4, "highest": 0.6}, "part_of_mean_expansion_by_third_of_the_modes_1e-6_per_K": {"lowest": 4.4, "middle": 2.3, "highest": 0.4}, "thermal_pressure_at_300_K_MPa_per_K": 3.7, "zero_point_swelling_percent_of_volume": 0.61, "volume_at_300_K_Å3_per_atom": 12.41, "density_at_300_K_g_per_cm3": 8.12, "static_bulk_modulus_GPa": 179, "bulk_modulus_at_0_K_GPa": 175, "bulk_modulus_at_300_K_GPa": 172, "heat_capacity_at_constant_pressure_at_300_K_J_per_K_mol_atoms": 17.3, "specific_heat_at_300_K_J_per_g_K": 0.284, "calculated_wavevectors": [{"at": "q = (1/6, 0, 0)", "percent_of_zone": 11.1, "modes_as_cm-1_and_gruneisen_parameter": [[36, 3.6], [41, -1.7], [92, 2.0], [122, 1.1], [144, 1.0], [165, 3.7], [190, 1.52], [198, 1.37], [198, 1.07], [221, 2.48], [274, 2.33], [519, 0.75], [562, 1.63], [591, 0.74], [644, -0.23], [650, -0.14], [662, 1.38], [700, 1.21], [753, 1.11], [1327, 0.46], [2085, 0.51]]}, {"at": "q = (1/6, 0, 1/2)", "percent_of_zone": 11.1, "modes_as_cm-1_and_gruneisen_parameter": [[41, 2.5], [82, 1.9], [91, 0.8], [122, 0.7], [151, 2.4], [165, 3.8], [168, 0.7], [176, 2.44], [197, 1.46], [241, 1.41], [281, 2.18], [545, 0.79], [563, 1.63], [578, 0.9], [644, -0.23], [650, -0.15], [662, 1.37], [690, 1.11], [731, 1.06], [1326, 0.46], [2135, 0.48]]}, {"at": "M", "percent_of_zone": 5.6, "modes_as_cm-1_and_gruneisen_parameter": [[77, 3.6], [121, 3.2], [126, 1.9], [139, 2.3], [189, 2.33], [194, 1.28], [200, 1.12], [221, 0.95], [224, 2.89], [259, 1.09], [276, 1.45], [485, 0.8], [504, 2.03], [524, 0.9], [648, -0.15], [658, 1.29], [665, -0.15], [723, 1.13], [768, 1.03], [1324, 0.46], [2034, 0.53]]}, {"at": "L", "percent_of_zone": 5.6, "modes_as_cm-1_and_gruneisen_parameter": [[78, 5.3], [117, 1.3], [123, 2.7], [141, 1.5], [166, 3.7], [186, 2.41], [226, 0.97], [226, 0.56], [236, 1.57], [256, 2.26], [277, 0.95], [478, 0.81], [502, 2.05], [531, 0.9], [648, -0.22], [658, 1.35], [664, -0.16], [727, 1.12], [766, 1.03], [1324, 0.46], [2036, 0.52]]}, {"at": "q = (1/6, 1/6, 0)", "percent_of_zone": 11.1, "modes_as_cm-1_and_gruneisen_parameter": [[69, 3.6], [81, 0.8], [125, 2.6], [146, 0.9], [155, 2.5], [178, 1.49], [185, 2.52], [213, 1.72], [218, 1.34], [230, 1.26], [272, 2.17], [491, 0.84], [533, 1.82], [561, 0.8], [647, -0.22], [656, 0.28], [661, 0.93], [731, 1.11], [750, 1.09], [1325, 0.46], [2056, 0.52]]}, {"at": "q = (1/6, 1/6, 1/2)", "percent_of_zone": 11.1, "modes_as_cm-1_and_gruneisen_parameter": [[83, 2.6], [92, 1.4], [112, 2.2], [139, 1.1], [161, 3.4], [164, 2.9], [197, 1.25], [206, 1.57], [219, 1.04], [238, 2.08], [277, 1.6], [492, 0.85], [533, 1.81], [558, 0.87], [647, -0.19], [657, -0.16], [660, 1.33], [732, 1.08], [746, 1.07], [1325, 0.46], [2071, 0.5]]}, {"at": "q = (1/3, 1/6, 0)", "percent_of_zone": 22.2, "modes_as_cm-1_and_gruneisen_parameter": [[101, 2.8], [106, 3.0], [125, 2.9], [155, 2.3], [176, 1.62], [187, 1.49], [203, 1.86], [214, 2.23], [244, 0.91], [253, 0.96], [271, 1.79], [481, 0.88], [501, 2.08], [522, 0.89], [651, -0.2], [662, -0.1], [667, 1.26], [734, 1.1], [757, 1.05], [1324, 0.46], [2033, 0.53]]}, {"at": "q = (1/3, 1/6, 1/2)", "percent_of_zone": 22.2, "modes_as_cm-1_and_gruneisen_parameter": [[103, 2.3], [110, 2.7], [126, 2.4], [155, 2.2], [165, 3.1], [179, 2.48], [221, 0.97], [228, 1.2], [234, 1.16], [252, 1.49], [279, 1.45], [477, 0.87], [499, 2.13], [527, 0.89], [650, -0.2], [661, -0.1], [667, 1.25], [735, 1.09], [757, 1.05], [1324, 0.46], [2038, 0.52]]}]}, "ground_state": {"method": "r²SCAN", "program": "dft", "energy_above_hull_meV_per_atom": 0, "magnetic_order": "none"}, "notes_on_the_results": {"notes": ["As a check, a set that samples the zone more coarsely (2 special wavevectors, in supercells of up to 28 atoms) gives a mean coefficient of 7.2 × 10⁻⁶/K and a mean Grüneisen parameter of 1.65, both at 300 K. Along an axis the two sets' coefficients differ by up to 0.2 × 10⁻⁶/K. Both sets were chosen by the learned potentials PET-OMAD and PET-MAD, which give 7.6 and 7.0 × 10⁻⁶/K for the mean coefficient at 300 K, on structures that the potentials relaxed and DFT didn't.", "In the coarser set of wavevectors, the Grüneisen parameters of the groups of modes differ by up to 0.05, and their mean frequencies by up to 1%.", "Modes with a negative Grüneisen parameter cancel 1% of what the rest adds to the mean coefficient. In the coarser set that share is 1%.", "In DFT the crystal has no imaginary mode at the wavevectors that were calculated for these numbers, near the volume that zero-point motion gives it. It is stable throughout the zone in the learned potentials PET-OMAD, PET-MAD and PET-OMat, on structures that the potentials relaxed and DFT didn't.", "A separate calculation of its harmonic spectrum, by frozen waves, found no imaginary mode at its own wavevectors."]}, "run_times": {"this_property": ["The learned potential PET-OMAD, relaxation, and quasi-harmonic phonons in supercells (7-atom unit cell): 2.4 min on 4 vCPUs (AMD EPYC).", "The learned potential PET-MAD, relaxation, and quasi-harmonic phonons in supercells (7-atom unit cell): 2.5 min on 4 vCPUs (AMD EPYC).", "The learned potential PET-OMat, relaxation, and quasi-harmonic phonons in supercells (7-atom unit cell): 2.4 min on 4 vCPUs (AMD EPYC).", "r²SCAN single point, 80 runs: from 5 s (7 atoms, 243 k-points) to 36 s (14 atoms, 96 k-points) on 4 vCPUs (AMD EPYC), summing to 33 min.", "r²SCAN single point, 244 runs: from 11 s (28 atoms, 48 k-points) to 43 s (42 atoms, 36 k-points) on 16 vCPUs (AMD EPYC), summing to 1.7 h.", "Together these used 30 vCPU-hours."]}}